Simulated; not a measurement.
{"material": "amorphous SiO₂/largely crystalline HfO₂ with an oxide layer of 75% Ge and 25% In", "family": "dipole layers between amorphous silica and largely crystalline hafnia", "design": {"dopant": "In", "codopant": "Ge", "share": 75}, "added_cations_1e14_per_cm2": {"Ge": 5.44, "In": 1.81}, "method": "Learned potentials made this structure. NEP89 quenched the two films, and PET-MAD relaxed them, and then, with every mass set to 25 u, melted the middle of the stack at 5000 K, held it at 3200 K for 4.5 ps, cooled it to 1400 K in 9 ps and then to 100 K, and relaxed it. r²SCAN at 500 eV (PAW, Γ point, dipole correction) then relaxed it for up to 12 steps, towards 0.12 eV/Å. Atoms tagged 0 stayed where the potentials put them, and those tagged 2 moved as one body. The undoped stacks' and crystalline oxides' values were calculated beforehand in the DFT code, with the same PAW files. A threshold shift is the vacuum step of a blank, which is the same stack with a layer of HfO₂, less this stack's.", "check_against_measurements": "This method missed its check: for six elements, differences between mean shifts were 0.32 V off, where 0.25 was allowed and predicting no change gives 0.44. That supports a large change's direction, and not its size. The other quantities are unchecked. No measured shift was compared for Ge. No measured shift was compared for In.", "limits": "There is no silicon channel, gate metal or fixed charge, and the layer was put at the interface by hand. The potentials have no explicit long-range electrostatics. PET-MAD's energies favour large dipoles more than r²SCAN's do, so it probably exaggerates differences between layers. The slab's free faces can set its gap. The melt's height is fixed by an assumed volume for each oxide, which the added thickness mostly repeats.", "note": "This is one small glass. Its step scatters from glass to glass by 0.6 to 1.2 V, depending on the layer, so only the mean of many is a prediction. A state's shares are as the DFT code divides it among the atoms, and another division would give other shares.", "zero_of_the_shifts": "The blank only adds HfO₂ to HfO₂, which should shift nothing, yet its vacuum step lies 0.26 ± 0.05 V from that of the stack with no layer, for an unknown cause. So the zero of these shifts is unsure by about that much, and those from the blank were mostly more negative than the measured ones. This layer's mean shift is negative from the blank and positive from the stack with no layer, so the calculation doesn't show which way it moves a threshold.", "threshold_shift_of_all_cells_V": {"mean": -0.107, "standard_error": 0.071, "cells": 124, "mean_from_the_stack_with_no_layer": 0.168}, "r2SCAN": {"vacuum_step_hafnia_less_silica_eV": -1.767, "slab_gap_eV": 3.87, "highest_filled_state_shares": {"Si": 0.03, "O": 0.96, "Hf": 0.0, "Ge": 0.0, "In": 0.01}, "lowest_empty_state_shares": {"Si": 0.03, "O": 0.57, "Hf": 0.12, "Ge": 0.16, "In": 0.12}, "threshold_shift_V": 0.52, "largest_force_left_eV_per_angstrom": 0.065, "dopants": {"Ge": {"effective_coordination_number": 4.24, "oxygen_bond_angstrom": 1.792, "share_of_its_oxygens_on_Si": 0.2, "share_of_its_oxygens_on_Hf": 0.6}, "In": {"effective_coordination_number": 3.94, "oxygen_bond_angstrom": 2.063, "share_of_its_oxygens_on_Si": 0.75, "share_of_its_oxygens_on_Hf": 0.12}}, "Si_O_Si_bridges": 42, "oxygens_on_one_Si": 12, "O_O_bonds": 0}, "structure_from_the_learned_potentials": {"cell_angstrom": [10.5, 10.5, 29.0], "elements": "Si O O O O O O Si O Si O O Si O Si Si O O O O O O O Si O Si Si Si O Si O O Si O Si O O O Si Si O O O O O O Si Si O O O O O O Si Si O O O O O Si Si O O O O Si O Si O Si Hf O O Hf O O Hf Hf Hf O O Hf O O Hf O O O O O O Hf Hf O O Hf O O O O O O O O Hf O O Hf O O Hf Hf O O Hf O O O O O O Hf O Hf O O O Hf O O O Hf Hf Hf Hf O O O O O Hf Hf O O Ge Ge O In O Ge O Ge Ge O O O O O O In O O Ge O O", "tags": "11101010101011101001100101010110001111101001011000011100110100110100000121111222111222112121221211121112111222122122121122212111121221212121222211111111111111111111111", "positions_angstrom": [[10.246, 6.432, 15.28], [1.299, 0.038, 11.092], [2.571, 8.427, 12.179], [4.388, 4.452, 6.108], [3.505, 8.122, 15.314], [7.135, 4.186, 6.041], [2.449, 2.259, 11.885], [8.097, 5.47, 6.416], [7.061, 2.586, 12.169], [2.338, 1.19, 5.852], [6.554, 1.381, 9.815], [5.652, 2.505, 7.485], [5.683, 6.316, 9.064], [6.693, 5.158, 12.63], [7.705, 4.062, 12.031], [0.326, 8.301, 8.477], [8.104, 8.137, 11.739], [5.387, 7.601, 8.086], [7.51, 8.94, 7.019], [7.252, 0.054, 12.019], [4.46, 3.831, 11.135], [2.685, 3.723, 7.82], [7.8, 0.941, 7.61], [1.11, 1.652, 11.201], [9.202, 10.196, 5.464], [6.471, 1.308, 11.422], [0.176, 9.542, 5.795], [3.853, 5.332, 11.328], [9.549, 5.746, 5.716], [3.843, 2.347, 11.071], [9.508, 6.162, 10.449], [5.148, 8.707, 5.824], [6.307, 1.23, 8.257], [0.181, 9.492, 7.409], [1.471, 8.953, 11.087], [0.314, 3.002, 15.017], [9.5, 8.478, 9.415], [7.123, 6.592, 9.736], [8.301, 5.484, 9.58], [5.132, 10.328, 6.08], [9.746, 5.423, 16.494], [1.743, 5.409, 5.88], [5.978, 4.854, 8.322], [4.548, 6.247, 10.182], [0.517, 6.892, 7.687], [3.554, 1.953, 9.51], [7.672, 7.735, 15.136], [0.481, 6.482, 6.113], [0.49, 7.967, 5.327], [2.345, 2.781, 5.395], [3.814, 0.568, 5.535], [5.577, 8.565, 12.429], [1.584, 8.481, 9.529], [10.388, 1.866, 12.219], [2.765, 4.144, 6.25], [6.256, 7.944, 6.755], [7.972, 4.155, 10.42], [7.504, 9.03, 14.174], [8.501, 5.274, 7.992], [4.867, 1.266, 11.717], [6.557, 0.323, 5.417], [7.849, 10.387, 6.348], [7.086, 9.055, 12.594], [0.202, 8.092, 11.724], [1.267, 0.123, 5.223], [1.033, 2.292, 9.675], [5.297, 0.058, 7.706], [2.272, 2.344, 8.566], [1.971, 1.234, 7.436], [5.749, 4.013, 6.931], [7.004, 6.656, 6.136], [9.349, 7.725, 10.852], [9.97, 2.177, 23.342], [4.699, 10.392, 19.617], [7.253, 7.364, 20.124], [1.617, 5.745, 19.298], [9.858, 0.924, 19.675], [3.573, 3.926, 23.769], [2.13, 7.424, 22.247], [4.721, 5.674, 23.335], [1.206, 2.15, 19.571], [4.567, 3.379, 14.137], [4.774, 7.766, 19.793], [9.969, 5.676, 23.351], [5.97, 5.675, 21.75], [6.012, 0.424, 23.716], [8.324, 2.356, 19.168], [1.788, 3.989, 20.238], [8.821, 7.427, 23.777], [1.08, 9.086, 18.237], [8.824, 0.433, 23.777], [1.915, 0.209, 20.128], [8.822, 3.925, 23.772], [4.719, 9.172, 23.341], [3.148, 9.043, 19.233], [0.72, 9.17, 21.765], [7.268, 3.734, 20.145], [0.033, 3.609, 16.885], [4.467, 5.514, 16.316], [0.764, 3.928, 23.715], [3.001, 7.532, 17.629], [3.361, 2.2, 16.218], [8.516, 1.751, 14.424], [3.248, 9.173, 21.953], [10.314, 6.427, 18.998], [8.634, 8.956, 19.014], [3.871, 3.881, 17.588], [8.5, 2.178, 21.953], [0.764, 0.426, 23.715], [7.386, 7.426, 22.243], [0.763, 5.719, 14.264], [3.572, 7.424, 23.768], [9.971, 9.176, 23.352], [5.724, 5.938, 19.686], [8.499, 9.178, 21.966], [3.244, 5.675, 21.952], [10.405, 9.531, 19.727], [0.727, 2.175, 21.76], [3.946, 5.192, 19.09], [7.063, 0.733, 19.835], [0.718, 5.679, 21.763], [3.251, 2.173, 21.958], [6.013, 3.931, 23.715], [5.091, 1.843, 19.775], [3.573, 0.422, 23.772], [6.349, 9.119, 19.365], [5.582, 2.88, 18.197], [1.056, 1.751, 17.519], [1.805, 4.481, 17.565], [7.387, 0.428, 22.249], [2.103, 7.514, 20.176], [8.498, 5.678, 21.962], [6.012, 7.421, 23.711], [8.546, 6.956, 18.272], [7.384, 3.928, 22.243], [5.558, 5.116, 14.259], [4.719, 2.175, 23.348], [3.241, 10.113, 17.446], [5.973, 2.181, 21.765], [8.471, 2.561, 17.119], [0.763, 7.427, 23.725], [5.973, 9.171, 21.758], [2.135, 3.924, 22.243], [2.136, 0.424, 22.244], [6.14, 7.028, 15.176], [3.762, 0.484, 14.246], [9.781, 2.691, 13.645], [7.472, 2.498, 15.617], [4.026, 5.87, 12.895], [4.028, 9.134, 13.527], [6.97, 4.105, 15.265], [2.272, 0.832, 16.636], [0.57, 7.643, 15.972], [4.648, 7.329, 16.51], [4.575, 1.835, 14.88], [3.264, 2.348, 19.034], [5.653, 8.433, 17.533], [8.88, 6.849, 14.474], [1.474, 10.135, 15.63], [6.085, 1.419, 15.683], [2.253, 5.388, 11.107], [1.779, 6.437, 12.751], [9.083, 4.112, 12.9], [8.209, 7.972, 16.621], [1.911, 8.62, 16.538], [10.081, 3.364, 18.941], [6.969, 5.75, 18.199]]}, "structure_after_r2SCAN": {"cell_angstrom": [10.5, 10.5, 29.0], "elements": "Si O O O O O O Si O Si O O Si O Si Si O O O O O O O Si O Si Si Si O Si O O Si O Si O O O Si Si O O O O O O Si Si O O O O O O Si Si O O O O O Si Si O O O O Si O Si O Si Hf O O Hf O O Hf Hf Hf O O Hf O O Hf O O O O O O Hf Hf O O Hf O O O O O O O O Hf O O Hf O O Hf Hf O O Hf O O O O O O Hf O Hf O O O Hf O O O Hf Hf Hf Hf O O O O O Hf Hf O O Ge Ge O In O Ge O Ge Ge O O O O O O In O O Ge O O", "tags": "11101010101011101001100101010110001111101001011000011100110100110100000121111222111222112121221211121112111222122122121122212111121221212121222211111111111111111111111", "positions_angstrom": [[10.114, 6.323, 15.06], [1.273, 0.006, 11.046], [2.6, 8.372, 12.07], [4.388, 4.452, 6.108], [3.382, 8.02, 15.112], [7.135, 4.186, 6.041], [2.395, 2.222, 11.864], [8.097, 5.47, 6.416], [6.992, 2.576, 12.154], [2.338, 1.19, 5.852], [6.522, 1.395, 9.81], [5.652, 2.505, 7.485], [5.673, 6.313, 9.054], [6.633, 5.154, 12.533], [7.644, 4.042, 11.976], [0.326, 8.301, 8.477], [8.143, 8.138, 11.72], [5.387, 7.601, 8.086], [7.51, 8.94, 7.019], [7.228, 0.039, 11.961], [4.414, 3.798, 11.093], [2.685, 3.723, 7.82], [7.8, 0.941, 7.61], [1.076, 1.616, 11.139], [9.202, 10.196, 5.464], [6.426, 1.292, 11.405], [0.176, 9.542, 5.795], [3.79, 5.294, 11.245], [9.549, 5.746, 5.716], [3.797, 2.315, 11.065], [9.488, 6.122, 10.449], [5.148, 8.707, 5.824], [6.307, 1.23, 8.257], [0.181, 9.492, 7.409], [1.484, 8.932, 11.036], [0.275, 2.896, 14.859], [9.509, 8.458, 9.416], [7.109, 6.584, 9.739], [8.276, 5.468, 9.57], [5.132, 10.328, 6.08], [9.622, 5.325, 16.286], [1.743, 5.409, 5.88], [5.978, 4.854, 8.322], [4.519, 6.224, 10.144], [0.517, 6.892, 7.687], [3.536, 1.911, 9.506], [7.557, 7.658, 14.982], [0.481, 6.482, 6.113], [0.49, 7.967, 5.327], [2.345, 2.781, 5.395], [3.814, 0.568, 5.535], [5.58, 8.508, 12.261], [1.604, 8.468, 9.485], [10.298, 1.824, 12.08], [2.765, 4.144, 6.25], [6.256, 7.944, 6.755], [7.928, 4.122, 10.373], [7.399, 9.008, 14.1], [8.501, 5.274, 7.992], [4.826, 1.236, 11.717], [6.557, 0.323, 5.417], [7.849, 10.387, 6.348], [7.066, 9.033, 12.503], [0.235, 8.037, 11.686], [1.267, 0.123, 5.223], [1.014, 2.287, 9.636], [5.297, 0.058, 7.706], [2.272, 2.344, 8.566], [1.971, 1.234, 7.436], [5.749, 4.013, 6.931], [7.004, 6.656, 6.136], [9.365, 7.686, 10.837], [9.839, 2.071, 23.11], [4.588, 10.291, 19.365], [7.135, 7.238, 19.896], [1.525, 5.641, 19.081], [9.749, 0.804, 19.441], [3.441, 3.819, 23.536], [1.998, 7.318, 22.015], [4.589, 5.568, 23.102], [1.104, 2.036, 19.342], [4.465, 3.305, 13.979], [4.666, 7.654, 19.563], [9.837, 5.57, 23.118], [5.839, 5.569, 21.518], [5.881, 0.318, 23.484], [8.223, 2.241, 18.963], [1.669, 3.88, 20.01], [8.689, 7.321, 23.545], [0.938, 8.957, 17.988], [8.692, 0.327, 23.544], [1.8, 0.09, 19.894], [8.69, 3.818, 23.54], [4.588, 9.065, 23.108], [3.042, 8.937, 18.995], [0.588, 9.063, 21.533], [7.125, 3.626, 19.917], [-0.079, 3.52, 16.7], [4.353, 5.425, 16.128], [0.632, 3.821, 23.483], [2.872, 7.417, 17.416], [3.244, 2.111, 16.017], [8.464, 1.646, 14.278], [3.116, 9.067, 21.721], [10.206, 6.287, 18.791], [8.52, 8.837, 18.822], [3.75, 3.773, 17.36], [8.368, 2.071, 21.721], [0.632, 0.32, 23.483], [7.254, 7.32, 22.011], [0.623, 5.592, 14.05], [3.44, 7.318, 23.535], [9.839, 9.069, 23.12], [5.618, 5.809, 19.449], [8.367, 9.072, 21.734], [3.113, 5.568, 21.719], [10.294, 9.415, 19.49], [0.595, 2.069, 21.527], [3.834, 5.07, 18.882], [6.953, 0.621, 19.623], [0.587, 5.573, 21.531], [3.119, 2.067, 21.726], [5.882, 3.825, 23.483], [4.98, 1.741, 19.531], [3.441, 0.316, 23.539], [6.236, 9.013, 19.142], [5.463, 2.776, 17.953], [0.946, 1.648, 17.298], [1.687, 4.383, 17.359], [7.255, 0.321, 22.016], [1.969, 7.432, 19.947], [8.366, 5.571, 21.73], [5.88, 7.315, 23.479], [8.44, 6.829, 18.081], [7.252, 3.821, 22.011], [5.468, 5.041, 14.133], [4.587, 2.068, 23.115], [3.076, 10.009, 17.205], [5.841, 2.075, 21.532], [8.36, 2.438, 16.929], [0.631, 7.32, 23.493], [5.842, 9.064, 21.526], [2.003, 3.818, 22.01], [2.004, 0.317, 22.012], [6.025, 6.962, 15.004], [3.642, 0.37, 14.129], [9.71, 2.618, 13.515], [7.369, 2.382, 15.427], [3.945, 5.83, 12.816], [4.051, 9.046, 13.396], [6.869, 3.997, 15.115], [2.137, 0.735, 16.359], [0.458, 7.534, 15.726], [4.504, 7.242, 16.324], [4.467, 1.748, 14.689], [3.157, 2.246, 18.822], [5.515, 8.357, 17.32], [8.74, 6.769, 14.288], [1.312, 10.032, 15.389], [5.988, 1.296, 15.454], [2.198, 5.348, 11.005], [1.73, 6.414, 12.65], [9.014, 4.072, 12.851], [8.098, 7.872, 16.462], [1.772, 8.529, 16.316], [9.964, 3.247, 18.743], [6.849, 5.645, 17.957]]}, "run_times": ["melt and quench of 2 cells with the learned potential PET-MAD, 64 runs (167 atoms): 2,345 to 8,513 s each on 4 vCPUs (AMD EPYC, Intel Xeon).", "r²SCAN relaxation, 126 runs (167 atoms): 116 to 744 s each on 16 vCPUs (AMD EPYC, Intel Xeon).", "HSE06 single point, 4 runs (167 atoms): 436 to 985 s each on 16 vCPUs (AMD EPYC, Intel Xeon).", "r²SCAN relaxation (167 atoms): 988 s on 16 vCPUs (Intel Xeon)."]}